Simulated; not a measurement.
{"material": "amorphous SiO₂/largely crystalline HfO₂ with an oxide layer of 50% Li and 50% Ti", "family": "dipole layers between amorphous silica and largely crystalline hafnia", "design": {"dopant": "Li", "codopant": "Ti", "share": 50}, "added_cations_1e14_per_cm2": {"Li": 3.63, "Ti": 3.63}, "method": "Learned potentials made this structure. NEP89 quenched the two films, and PET-MAD relaxed them, and then, with every mass set to 25 u, melted the middle of the stack at 5000 K, held it at 3200 K for 4.5 ps, cooled it to 1400 K in 9 ps and then to 100 K, and relaxed it. r²SCAN at 500 eV (PAW, Γ point, dipole correction) then relaxed it for up to 12 steps, towards 0.12 eV/Å. Atoms tagged 0 stayed where the potentials put them, and those tagged 2 moved as one body. The undoped stacks' and crystalline oxides' values were calculated beforehand in the DFT code, with the same PAW files. A threshold shift is the vacuum step of a blank, which is the same stack with a layer of HfO₂, less this stack's.", "check_against_measurements": "This method missed its check: for six elements, differences between mean shifts were 0.32 V off, where 0.25 was allowed and predicting no change gives 0.44. That supports a large change's direction, and not its size. The other quantities are unchecked. No measured shift was compared for Li. Measured with Ti alone, in other stacks: about +0.25 V for 1 nm of its oxide (Maeng et al., Applied Physics Letters 96, 082905, 2010).", "limits": "There is no silicon channel, gate metal or fixed charge, and the layer was put at the interface by hand. The potentials have no explicit long-range electrostatics. PET-MAD's energies favour large dipoles more than r²SCAN's do, so it probably exaggerates differences between layers. The slab's free faces can set its gap. The melt's height is fixed by an assumed volume for each oxide, which the added thickness mostly repeats.", "note": "This is one small glass. Its step scatters from glass to glass by 0.6 to 1.2 V, depending on the layer, so only the mean of many is a prediction. A state's shares are as the DFT code divides it among the atoms, and another division would give other shares.", "zero_of_the_shifts": "The blank only adds HfO₂ to HfO₂, which should shift nothing, yet its vacuum step lies 0.26 ± 0.05 V from that of the stack with no layer, for an unknown cause. So the zero of these shifts is unsure by about that much, and those from the blank were mostly more negative than the measured ones.", "threshold_shift_of_all_cells_V": {"mean": -0.652, "standard_error": 0.075, "cells": 128, "mean_from_the_stack_with_no_layer": -0.387}, "r2SCAN": {"vacuum_step_hafnia_less_silica_eV": 0.07, "slab_gap_eV": 3.314, "highest_filled_state_shares": {"Si": 0.0, "O": 0.95, "Hf": 0.05, "Li": 0.0, "Ti": 0.0}, "lowest_empty_state_shares": {"Si": 0.0, "O": 0.21, "Hf": 0.02, "Li": 0.01, "Ti": 0.76}, "threshold_shift_V": -1.337, "largest_force_left_eV_per_angstrom": 0.107, "dopants": {"Li": {"effective_coordination_number": 2.52, "oxygen_bond_angstrom": 1.919, "share_of_its_oxygens_on_Si": 0.55, "share_of_its_oxygens_on_Hf": 0.36}, "Ti": {"effective_coordination_number": 4.23, "oxygen_bond_angstrom": 1.847, "share_of_its_oxygens_on_Si": 0.43, "share_of_its_oxygens_on_Hf": 0.36}}, "Si_O_Si_bridges": 41, "oxygens_on_one_Si": 14, "O_O_bonds": 0}, "structure_from_the_learned_potentials": {"cell_angstrom": [10.5, 10.5, 28.0], "elements": "Si O Si O O O O O O Si O O Si O O O Si O O O Si O O O Si O O O O O Si O Si Si Si Si Si Si O O O O O Si Si O O O Si O O Si O Si Si O O Si O Si O O O O Si O O O O O Si O O O O Hf O O O O Hf O O Hf O Hf Hf O O O O O Hf O Hf O Hf O Hf Hf Hf O Hf O Hf O Hf O Hf O O Hf O O Hf O Hf O O O O O O Hf Hf Hf Hf O O O O Hf O O O O O O O O O Hf O O O Li Ti Li Li O O O O Ti O O Li Ti O Ti O O", "tags": "110101100111101110000000111110101111000111001001001010011001101110010001122221121222121211112112111212122211222112112211121112211222222211112212111111111111111111", "positions_angstrom": [[9.156, 5.544, 10.271], [1.562, 2.747, 9.737], [9.562, 9.841, 6.419], [9.315, 0.035, 11.373], [8.583, 8.67, 5.811], [9.304, 6.752, 9.309], [1.657, 4.262, 12.032], [3.155, 3.699, 7.974], [9.185, 4.072, 5.714], [6.536, 0.819, 12.638], [4.011, 0.812, 9.222], [8.352, 2.101, 10.03], [6.525, 8.14, 9.472], [2.905, 9.26, 7.707], [5.129, 8.991, 9.187], [5.827, 3.019, 9.89], [3.667, 9.708, 9.082], [1.441, 1.63, 7.41], [7.373, 2.01, 5.894], [2.531, 6.176, 7.424], [7.741, 3.559, 6.345], [5.068, 5.57, 7.704], [2.299, 7.861, 5.483], [6.284, 1.317, 8.165], [5.468, 1.416, 9.598], [10.319, 4.443, 10.056], [9.319, 5.923, 11.866], [3.489, 7.466, 11.862], [0.874, 8.715, 15.344], [8.574, 0.166, 7.436], [8.324, 9.3, 17.342], [7.752, 3.458, 8.001], [2.02, 9.58, 14.61], [7.427, 3.338, 9.539], [2.274, 8.485, 11.626], [9.009, 1.615, 11.427], [7.122, 0.737, 6.909], [2.515, 6.272, 5.806], [0.587, 4.054, 7.43], [5.771, 0.889, 11.15], [2.129, 9.254, 13.011], [3.409, 5.595, 9.794], [2.121, 0.061, 5.506], [1.067, 1.28, 5.841], [10.243, 7.169, 12.344], [4.037, 5.784, 5.33], [10.129, 0.573, 5.506], [2.648, 9.351, 10.295], [3.575, 5.255, 8.258], [0.416, 9.106, 6.931], [7.748, 4.676, 10.362], [7.108, 8.424, 6.51], [6.03, 6.828, 10.268], [5.492, 5.781, 6.143], [1.964, 9.177, 6.381], [7.575, 8.898, 10.429], [3.342, 3.09, 15.212], [1.657, 3.068, 8.146], [7.347, 8.009, 8.069], [0.762, 3.489, 10.937], [7.12, 9.822, 12.781], [6.373, 9.893, 6.35], [9.155, 0.18, 17.311], [10.346, 2.426, 11.774], [8.299, 9.333, 11.791], [0.985, 2.749, 5.132], [1.237, 5.369, 5.258], [6.171, 3.688, 13.681], [6.233, 7.219, 5.877], [6.572, 4.59, 5.817], [0.334, 4.105, 5.829], [5.729, 1.146, 13.974], [0.832, 7.763, 11.227], [2.402, 8.289, 21.048], [0.639, 3.355, 22.863], [4.151, 7.175, 21.335], [5.896, 5.768, 20.849], [0.729, 1.582, 19.211], [5.4, 4.201, 16.014], [7.655, 0.548, 22.8], [5.926, 0.698, 18.65], [4.147, 3.359, 22.861], [0.645, 0.546, 22.806], [4.145, 1.924, 21.336], [7.927, 8.598, 15.912], [0.651, 7.172, 21.341], [9.256, 5.984, 18.674], [7.643, 3.358, 22.859], [10.232, 6.022, 16.796], [6.951, 9.584, 18.149], [0.714, 6.642, 19.144], [10.346, 2.448, 16.58], [9.393, 4.508, 22.436], [7.929, 2.865, 15.74], [5.88, 6.069, 18.575], [2.389, 0.512, 20.851], [0.654, 7.835, 17.072], [3.092, 5.627, 14.364], [3.974, 3.101, 17.23], [2.393, 4.507, 22.436], [2.462, 0.468, 18.754], [5.895, 3.04, 21.041], [9.396, 4.28, 16.087], [4.143, 5.799, 22.802], [0.641, 1.922, 21.334], [4.157, 8.607, 22.863], [7.206, 6.777, 15.643], [0.628, 6.653, 13.566], [5.896, 4.509, 22.43], [7.65, 8.608, 22.861], [5.901, 8.292, 21.04], [3.817, 8.345, 17.287], [8.442, 5.498, 14.743], [9.394, 5.768, 20.855], [2.543, 5.595, 18.706], [7.54, 5.609, 17.268], [9.404, 9.76, 22.432], [9.404, 8.29, 21.048], [4.642, 4.917, 12.256], [2.478, 6.822, 17.085], [7.567, 6.883, 19.34], [0.656, 8.604, 22.868], [4.284, 9.895, 18.441], [1.562, 2.284, 15.545], [9.476, 1.88, 18.315], [7.646, 1.924, 21.33], [5.904, 9.757, 22.431], [9.296, 4.007, 18.26], [4.128, 1.842, 19.154], [5.898, 0.515, 20.849], [7.642, 5.8, 22.808], [7.651, 7.175, 21.335], [4.148, 0.548, 22.804], [2.392, 3.036, 21.051], [9.399, 0.514, 20.845], [2.387, 5.764, 20.853], [3.437, 9.301, 15.455], [2.598, 1.446, 17.058], [4.108, 7.095, 19.144], [1.867, 9.202, 18.008], [0.645, 5.797, 22.813], [2.402, 9.757, 22.436], [7.573, 1.8, 19.157], [9.393, 3.042, 21.043], [9.163, 8.311, 12.664], [0.194, 7.798, 9.081], [1.562, 5.106, 13.677], [5.523, 3.37, 11.91], [4.835, 0.066, 15.166], [2.182, 4.008, 17.652], [5.807, 6.452, 14.255], [4.5, 4.606, 18.563], [5.527, 1.619, 16.801], [4.83, 4.966, 14.267], [7.822, 1.849, 12.525], [1.598, 0.633, 14.546], [7.746, 4.869, 13.168], [4.503, 6.213, 11.096], [5.495, 7.245, 16.942], [6.288, 2.668, 15.247], [0.55, 4.006, 14.744], [9.366, 8.191, 17.994]]}, "structure_after_r2SCAN": {"cell_angstrom": [10.5, 10.5, 28.0], "elements": "Si O Si O O O O O O Si O O Si O O O Si O O O Si O O O Si O O O O O Si O Si Si Si Si Si Si O O O O O Si Si O O O Si O O Si O Si Si O O Si O Si O O O O Si O O O O O Si O O O O Hf O O O O Hf O O Hf O Hf Hf O O O O O Hf O Hf O Hf O Hf Hf Hf O Hf O Hf O Hf O Hf O O Hf O O Hf O Hf O O O O O O Hf Hf Hf Hf O O O O Hf O O O O O O O O O Hf O O O Li Ti Li Li O O O O Ti O O Li Ti O Ti O O", "tags": "110101100111101110000000111110101111000111001001001010011001101110010001122221121222121211112112111212122211222112112211121112211222222211112212111111111111111111", "positions_angstrom": [[9.202, 5.644, 10.234], [1.535, 2.773, 9.737], [9.562, 9.841, 6.419], [9.288, 0.137, 11.433], [8.583, 8.67, 5.811], [9.335, 6.859, 9.286], [1.711, 4.414, 11.948], [3.155, 3.699, 7.974], [9.185, 4.072, 5.714], [6.481, 0.971, 12.633], [4.006, 0.89, 9.174], [8.391, 2.191, 10.039], [6.526, 8.216, 9.47], [2.905, 9.26, 7.707], [5.146, 9.069, 9.133], [5.852, 3.09, 9.867], [3.688, 9.784, 9.041], [1.441, 1.63, 7.41], [7.373, 2.01, 5.894], [2.531, 6.176, 7.424], [7.741, 3.559, 6.345], [5.068, 5.57, 7.704], [2.299, 7.861, 5.483], [6.284, 1.317, 8.165], [5.465, 1.491, 9.583], [10.348, 4.53, 10.022], [9.386, 6.047, 11.825], [3.223, 7.426, 11.846], [0.991, 9.202, 15.191], [8.574, 0.166, 7.436], [8.541, 9.704, 17.16], [7.752, 3.458, 8.001], [2.183, 9.995, 14.458], [7.453, 3.416, 9.548], [2.211, 8.653, 11.59], [9.015, 1.727, 11.458], [7.122, 0.737, 6.909], [2.515, 6.272, 5.806], [0.587, 4.054, 7.43], [5.742, 0.967, 11.126], [2.249, 9.579, 12.879], [3.436, 5.605, 9.789], [2.121, 0.061, 5.506], [1.067, 1.28, 5.841], [10.193, 7.362, 12.331], [4.037, 5.784, 5.33], [10.129, 0.573, 5.506], [2.676, 9.422, 10.242], [3.575, 5.255, 8.258], [0.416, 9.106, 6.931], [7.785, 4.782, 10.319], [7.108, 8.424, 6.51], [6.003, 6.944, 10.311], [5.492, 5.781, 6.143], [1.964, 9.177, 6.381], [7.552, 9.03, 10.414], [3.647, 3.489, 15.044], [1.657, 3.068, 8.146], [7.347, 8.009, 8.069], [0.783, 3.589, 10.928], [7.037, 9.968, 12.795], [6.373, 9.893, 6.35], [9.351, 0.599, 17.121], [10.348, 2.556, 11.795], [8.217, 9.469, 11.812], [0.985, 2.749, 5.132], [1.237, 5.369, 5.258], [6.366, 4.03, 13.594], [6.233, 7.219, 5.877], [6.572, 4.59, 5.817], [0.334, 4.105, 5.829], [5.688, 1.485, 13.902], [0.693, 8.089, 11.202], [2.625, 8.726, 20.862], [0.862, 3.792, 22.677], [4.374, 7.612, 21.149], [6.119, 6.205, 20.663], [0.951, 2.008, 19.013], [5.664, 4.57, 15.944], [7.878, 0.985, 22.614], [6.156, 1.08, 18.492], [4.37, 3.796, 22.675], [0.868, 0.983, 22.62], [4.367, 2.361, 21.15], [8.143, 8.972, 15.75], [0.874, 7.609, 21.155], [9.469, 6.41, 18.497], [7.865, 3.795, 22.673], [10.44, 6.441, 16.617], [7.178, 9.978, 17.991], [0.935, 7.064, 18.953], [10.593, 2.856, 16.409], [9.616, 4.945, 22.25], [8.158, 3.226, 15.638], [6.106, 6.51, 18.401], [2.612, 0.948, 20.665], [0.865, 8.259, 16.902], [3.238, 5.996, 14.313], [4.225, 3.525, 17.154], [2.616, 4.944, 22.25], [2.668, 0.878, 18.582], [6.117, 3.476, 20.855], [9.622, 4.698, 15.923], [4.366, 6.236, 22.616], [0.864, 2.358, 21.148], [4.38, 9.044, 22.677], [7.374, 7.169, 15.448], [0.716, 6.966, 13.482], [6.119, 4.946, 22.244], [7.873, 9.045, 22.675], [6.124, 8.728, 20.854], [4.043, 8.776, 17.096], [8.628, 5.873, 14.582], [9.617, 6.205, 20.669], [2.763, 6.038, 18.523], [7.742, 6.047, 17.089], [9.627, 10.197, 22.246], [9.627, 8.726, 20.862], [4.599, 5.018, 12.239], [2.692, 7.26, 16.904], [7.785, 7.32, 19.154], [0.878, 9.041, 22.682], [4.491, 10.319, 18.271], [1.812, 2.734, 15.401], [9.682, 2.295, 18.131], [7.869, 2.361, 21.144], [6.126, 10.194, 22.245], [9.498, 4.429, 18.071], [4.346, 2.276, 18.979], [6.121, 0.952, 20.663], [7.865, 6.237, 22.622], [7.873, 7.612, 21.149], [4.37, 0.985, 22.618], [2.615, 3.473, 20.865], [9.622, 0.951, 20.659], [2.61, 6.2, 20.667], [3.586, 9.729, 15.302], [2.873, 1.844, 16.861], [4.322, 7.533, 18.954], [2.068, 9.633, 17.834], [0.868, 6.234, 22.627], [2.625, 10.194, 22.25], [7.782, 2.226, 18.969], [9.616, 3.479, 20.857], [9.008, 8.383, 12.685], [0.145, 8.036, 9.22], [1.773, 5.482, 13.496], [5.579, 3.512, 11.961], [4.402, 1.046, 15.238], [2.424, 4.437, 17.445], [5.95, 6.708, 14.096], [4.714, 5.046, 18.434], [5.715, 2.008, 16.664], [4.947, 5.225, 14.238], [7.794, 1.97, 12.507], [1.921, 1.09, 14.364], [7.815, 5.259, 13.052], [4.446, 6.32, 11.104], [5.696, 7.656, 16.743], [6.521, 3.013, 15.141], [0.798, 4.432, 14.612], [9.593, 8.62, 17.836]]}, "run_times": ["melt and quench of 2 cells with the learned potential PET-MAD, 64 runs (162 atoms): 2,114 to 5,623 s each on 4 vCPUs (AMD EPYC, Intel Xeon).", "r²SCAN relaxation, 128 runs (162 atoms): 72 to 1,006 s each on 16 vCPUs (AMD EPYC, Intel Xeon).", "HSE06 single point, 4 runs (162 atoms): 407 to 1,090 s each on 16 vCPUs (AMD EPYC, Intel Xeon)."]}